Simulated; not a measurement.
{"formula": "Y8Ru3Au2", "space_group": "Cmmm", "property": "optical response and colour of a metal", "method": {"name": "r²SCAN", "program": "dft", "known_error": "In our tests on 21 metals, its reflectance near 633 nm missed the measured one by 4 percentage points in the median, but by 19 to 28 in copper, TiN and AuAl₂, and in an earlier test by 38 in VN."}, "notes": ["The spectrum is that of independent particles, without local fields or spin–orbit coupling. The free electrons' damping isn't calculated, but taken as 0.1 eV. The transitions between bands are smeared by 0.1 eV, and their lifetimes, which would smooth peaks and dips, are left out.", "A reflectance is a flat surface's at normal incidence, and the colour is that of its mirror reflection in daylight. They and ε are means over polarisations. The film is free-standing and has that mean ε, and the sunlight is AM1.5G. The sphere is far smaller than the wavelength, and a value for a range is a mean over photon energy.", "The lowest plasmon is taken as the first energy at which ε₁ rises through zero with an ε₂ under 2, or under 5 if that zero is sharp. The strongest peak of energy loss can lie far higher. Over 8 eV ε₁ often grazes zero, so the plasmon can be many eV wide, and another zero could have counted. Its energy hasn't been tested against measurement."], "structure": {"cell": {"a": 9.764, "b": 13.879, "c": 4.871}, "sites": [["Y", "4i", 0, 0.1161, 0], ["Y", "4i", 0, 0.3814, 0], ["Y", "8q", 0.2483, 0.383, 0.5], ["Ru", "2c", 0.5, 0, 0.5], ["Ru", "4g", 0.2508, 0, 0], ["Au", "4j", 0, 0.2498, 0.5]], "relaxed_in": "r²SCAN", "starting_structure": "a calculated one from the Alexandria database"}, "values": {"unscreened_plasma_energy_of_free_electrons_eV": 2.93, "least_unscreened_plasma_energy_over_polarisations_eV": 2.74, "polarisation_of_plasmon_and_onset": "along b", "lowest_plasmon_eV": 11.74, "interband_onset_eV": null, "reflectance_percent": {"450 nm": 48, "550 nm": 52, "633 nm": 51, "650 nm": 51}, "permittivity_at_633_nm": {"ε1": 0.7, "ε2": 17}, "interband_ε2": {"0.5 eV": 59, "0.75 eV": 37, "1 eV": 29, "1.25 eV": 21, "1.5 eV": 16, "2 eV": 17, "3 eV": 8.1, "5 eV": 7.7}, "colour_CIELAB": {"L*": 77, "a*": -2, "b*": 4, "C*": 4}, "sunlight_absorbed_by_an_opaque_piece_percent": 46, "daylight_through_a_10_nm_film_percent": 29, "width_of_hyperbolic_range_eV": 0.0, "absorption_of_a_small_sphere_in_water_um2_per_um3": {"400 to 700 nm": 21, "700 to 1350 nm": 7.3}, "mean_interband_ε2_from_800_to_2500_nm": 30}, "ground_state": {"method": "r²SCAN", "program": "dft", "energy_above_hull_meV_per_atom": 66, "magnetic_order": "none"}, "notes_on_the_results": {"notes": ["The free electrons' plasma energy is 2.93 eV (2.9 along a, 3.1 along b and 2.7 along c). The plasmon is given for light polarised along b, where the crystal conducts best. That polarisation's ε₁ first rises through zero at 3.06 eV, but with an ε₂ of 6.0 that is too damped to count as a plasmon. The lowest zero that is sharp, or has little loss, is the plasmon at 11.74 eV.", "Up to 8 eV, the mean ε₂ of the transitions between bands has a local peak of 10 at 4.0 eV. For light polarised along b, the ε₂ of the transitions between bands is already over 1 at 0.3 eV, the lowest energy that is looked at, so no onset is given. A clear window, in which it stays under 1 just above the plasmon, is looked for only where the plasmon lies under 5 eV.", "At 633 nm, by axis, ε is 1.9 + 19i along a, −0.90 + 14i along b and 1.1 + 19i along c. Depending on the polarisation, it reflects 51% along a, 50% along b and 52% along c, a contrast of 2 points.", "The absorption of a small sphere of it in water has no strong, clear peak between 0.5 and 5 eV, but rises to 61 μm² per μm³ by 5 eV. The sphere's plasmon needs ε₁ near −3.5 and a small ε₂.", "From 4.06 eV to 4.78 eV, ε₁ is negative for one polarisation and positive for another, and that is the widest of several such stretches. But to count as hyperbolic it has to be larger in size than ε₂ in both, and no such range is 0.05 eV wide. Within that stretch it comes nearest at 4.36 eV, where ε is −0.27 + 8.6i along a, −1.1 + 8.9i along b and 0.59 + 8.7i along c."]}, "run_times": {"this_property": ["r²SCAN single point with independent-particle optics (13 atoms, 225 k-points, 235 bands, k·p interpolation between the k-points): 5.4 min on 4 vCPUs (Intel Xeon)."]}}